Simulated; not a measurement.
{"formula": "C10H10BiBr5N2", "space_group": "P-1", "property": "refractive index and optical absorption", "method": {"name": "r²SCAN+rVV10 by independent particles, moved to HSE06's gap, without excitons, local fields, phonons or spin–orbit coupling", "program": "dft", "known_error": "In our tests on three crystals of molecules or rare-gas atoms the refractive index was 6 to 9% too high, partly because their relaxed cells are denser than the measured ones."}, "notes": ["Local fields, which are strong in a molecule or a molecular ion, would lower the index most along its bonds, and can halve the birefringence. If p, d or f levels of Bi form a band edge, spin–orbit coupling mixes them, which can brighten a weak or forbidden transition, though not one that parity forbids, and can shrink the spread between polarisations.", "The onsets rest on HSE06's gap, which is too narrow in such crystals, and leave out excitons, which lower a real edge and so take back much of that error, or reverse it. In our two tests, that gap lay 0.3 and 0.4 eV above the measured edge of absorption.", "Coordinates of k are in the reciprocal axes of the conventional cell."], "caution": "Some of these results are doubtful; see the notes after them.", "structure": {"cell": {"a": 8.44, "b": 10.18, "c": 11.13, "alpha": 113.22, "beta": 101.46, "gamma": 99.74}, "sites": [["N", "2i", 0.1501, 0.2307, 0.4442], ["N", "2i", 0.2698, 0.3633, 0.1288], ["H", "2i", 0.0537, 0.954, 0.6339], ["H", "2i", 0.0831, 0.691, 0.7894], ["H", "2i", 0.0759, 0.1744, 0.0631], ["H", "2i", 0.2131, 0.8188, 0.4876], ["H", "2i", 0.2117, 0.5725, 0.6812], ["H", "2i", 0.2149, 0.1705, 0.3842], ["H", "2i", 0.3229, 0.7086, 0.355], ["H", "2i", 0.3349, 0.3042, 0.0686], ["H", "2i", 0.35, 0.4184, 0.5259], ["H", "2i", 0.4607, 0.5553, 0.1986], ["Bi", "2i", 0.4336, 0.9346, 0.1565], ["C", "2i", 0.0036, 0.8377, 0.562], ["C", "2i", 0.0159, 0.6089, 0.3883], ["C", "2i", 0.0365, 0.3703, 0.2137], ["C", "2i", 0.0894, 0.7593, 0.4789], ["C", "2i", 0.1052, 0.523, 0.2978], ["C", "2i", 0.1216, 0.2923, 0.1299], ["C", "2i", 0.1449, 0.4575, 0.6138], ["C", "2i", 0.2257, 0.3745, 0.5291], ["C", "2i", 0.261, 0.5916, 0.2936], ["C", "2i", 0.3411, 0.5089, 0.2075], ["Br", "2i", 0.1331, 0.8756, 0.216], ["Br", "2i", 0.2565, 0.9943, 0.9241], ["Br", "2i", 0.3688, 0.6368, 0.965], ["Br", "2i", 0.3781, 0.1217, 0.6468], ["Br", "2i", 0.5021, 0.2474, 0.3434]], "relaxed_in": "r²SCAN+rVV10", "starting_structure": "a measured one from the Crystallography Open Database"}, "values": {"refractive_index_at_long_wavelengths": 1.99, "electronic_permittivity": 3.94, "refractive_index_at_589_nm": 2.09, "refractive_index_at_589_nm_by_polarisation": {"at 34° from c": 1.91, "at 46° from a": 2.14, "at 50° from a": 2.2}, "birefringence_at_long_wavelengths": 0.255, "birefringence_at_589_nm": 0.288, "abbe_number": null, "onset_of_direct_absorption_at_1_per_μm_eV": 2.61, "onset_above_band_gap_eV": 0.35, "onset_of_direct_absorption_at_10_per_μm_eV": 4.38, "direct_absorption_at_589_nm_per_μm": 0, "efficiency_of_an_ideal_solar_cell_0.5_μm_thick_by_direct_absorption_percent": 10.1}, "ground_state": {"method": "r²SCAN+rVV10", "program": "dft", "energy_above_hull_meV_per_atom": 162, "magnetic_order": "none"}, "notes_on_the_results": {"notes": ["Every transition is moved up by 0.59 eV, which makes the least direct gap 2.28 eV, as in HSE06. The band gap in HSE06 is 2.26 eV, and without phonons nothing is absorbed between the two.", "The transition across r²SCAN+rVV10's least direct gap, at the zone-boundary point k = (0.5, −0.5, 0.5), is forbidden or nearly so: its Kane energy 2|p|²/m is under 0.01 eV. The first transition at that point whose mean Kane energy is 1 eV or more lies 2.07 eV higher.", "Direct absorption that is under 1 per μm, but can still matter in a thick piece, begins at the least direct gap of 2.28 eV.", "Some polarisation reaches 1 per μm at 2.43 eV, and at 2.74 eV all of them do, a spread of 0.31 eV. The first polarisation lies at 53° from b and the last at 39° from a, 53° apart. In between, the strongest absorption falls back to 0.13 per μm, at 2.54 eV.", "Up to 9 eV, the mean ε₂, smoothed by 0.1 eV, has 5 peaks, of which the lowest in energy and the most prominent are 0.52 at 3.2 eV, 7.0 at 4.6 eV, 5.8 at 5.0 eV and 7.0 at 6.0 eV.", "The mean index rises by 0.1125 from 656 to 486 nm, for an Abbe number of 9.7, which doesn't count, since the crystal absorbs at or near those wavelengths.", "Sunlight (AM1.5G) offers 9.7 mA/cm² above the band gap of 2.26 eV, of which a film 500 nm thick on a mirror, with no reflection at its front, absorbs 5.7. With only the radiative loss of a perfect absorber with that gap, a film's efficiency would be 10.1%.", "Spin–orbit coupling, which is left out, narrows the least direct gap by 0.11 eV, and may move the onsets by as much.", "The remaining notes are on the crystal's structure and ground state.", "In our tests on crystals of molecules, so narrow a gap in r²SCAN+rVV10 was typically 25 to 40% narrower than HSE06's, which may itself be too narrow."]}, "run_times": {"this_property": ["HSE06 single point with band energies (56 atoms, 12 k-points, bands at 6 k-points): 29 s on 32 vCPUs (AMD EPYC).", "r²SCAN+rVV10 single point with independent-particle optics (56 atoms, 36 k-points, 283 bands, k·p interpolation between the k-points): 95 s on 16 vCPUs (Intel Xeon).", "r²SCAN+rVV10 single point with independent-particle optics (56 atoms, 36 k-points, 1 k-point for the optics, 80 empty bands): 64 s on 16 vCPUs (Intel Xeon).", "Together these used 58 vCPU-minutes."]}}